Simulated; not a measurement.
{"formula": "C28H20Fe2N4O20Sr", "space_group": "P-1", "property": "magnetic ordering temperature, exchange couplings and magnons", "method": {"name": "r²SCAN+rVV10 fit to collinear orders' energies, with a classical Monte Carlo", "program": "The DFT code and UppASD 6.0.2", "known_error": "On insulators in our tests, it came within a quarter of the measured ordering temperature for 8 of 17, and was mostly too high."}, "notes": ["The couplings are from the energies of collinear orders, with the relaxed crystal held. 18 runs were made, in cells of up to 150 atoms. The k-meshes have 8 to 18 points.", "The magnons are from linear spin-wave theory without anisotropy.", "The Curie–Weiss temperature is much rougher than an ordering temperature, and can have the wrong sign where couplings compete.", "A coupling's neighbours are the number of such pairs that an atom of its first site has, on average.", "With the same couplings, quantum spins S would have mean-field and Curie–Weiss temperatures (S + 1)/S times as large as these classical ones.", "For Cr, Mn, Fe and Ni, r²SCAN's couplings are about 1.2 to 2.2 times too strong (judging by Alaei et al., arXiv:2504.15764). Classical spins order too low, which partly hides that in the temperature.", "The remaining notes are on the crystal's structure and ground state.", "Without a U, the gap in r²SCAN+rVV10 of a compound with moments on an open d shell can be several times too narrow.", "r²SCAN+rVV10 can choose the wrong magnetic order, or give one to a crystal that really has none."], "caution": "Some of these results are doubtful; see the notes after them.", "values": {"neel_temperature_K": 1.1, "mean_field_temperature_K": 3.1, "curie_weiss_temperature_K": -3.3, "model_keeps_the_order": true, "magnon_bandwidth_meV": 0.33, "fastest_magnon_speed_km_per_s": 0.31, "slowest_magnon_speed_km_per_s": 0.02, "mean_spins_with_what_they_induce_μB": {"Fe": 5.0}, "chief_couplings": [{"pair": "Fe–Fe", "distance_Å": 6.52, "neighbours": 1, "spins": "opposed", "J_meV": -0.38}, {"pair": "Fe–Fe", "distance_Å": 6.68, "neighbours": 1, "spins": "opposed", "J_meV": -0.34}, {"pair": "Fe–Fe", "distance_Å": 7.5, "neighbours": 1, "spins": "opposed", "J_meV": 0.0}, {"pair": "Fe–Fe", "distance_Å": 7.63, "neighbours": 1, "spins": "opposed", "J_meV": -0.08}, {"pair": "Fe–Fe", "distance_Å": 8.01, "neighbours": 2, "spins": "parallel", "J_meV": -0.01}, {"pair": "Fe–Fe", "distance_Å": 8.67, "neighbours": 1, "spins": "opposed", "J_meV": -0.02}]}, "structure": {"cell": {"a": 8.012, "b": 9.541, "c": 11.623, "alpha": 104.52, "beta": 98.14, "gamma": 112.2}, "sites": [["Sr", "1a", 0, 0, 0], ["Fe", "2i", 0.464, 0.771, 0.2284], ["C", "2i", 0.1145, 0.4184, 0.8061], ["C", "2i", 0.1994, 0.3191, 0.7668], ["C", "2i", 0.2242, 0.5765, 0.8792], ["C", "2i", 0.2668, 0.9913, 0.2718], ["C", "2i", 0.2781, 0.0188, 0.5389], ["C", "2i", 0.3012, 0.4324, 0.1012], ["C", "2i", 0.2961, 0.6308, 0.5469], ["C", "2i", 0.3053, 0.6243, 0.4273], ["C", "2i", 0.4215, 0.1241, 0.3788], ["C", "2i", 0.4186, 0.6339, 0.9081], ["C", "2i", 0.4237, 0.1382, 0.5008], ["C", "2i", 0.4322, 0.7585, 0.6445], ["C", "2i", 0.4587, 0.1931, 0.0183], ["C", "2i", 0.4936, 0.5271, 0.8666], ["O", "2i", 0.079, 0.2524, 0.4004], ["O", "2i", 0.1362, 0.8558, 0.8403], ["O", "2i", 0.1343, 0.017, 0.2296], ["O", "2i", 0.1437, 0.9038, 0.4608], ["O", "2i", 0.1848, 0.2964, 0.0363], ["O", "2i", 0.2618, 0.5507, 0.1439], ["O", "2i", 0.2843, 0.8633, 0.2269], ["O", "2i", 0.3073, 0.0467, 0.6558], ["O", "2i", 0.3722, 0.1017, 0.0697], ["O", "2i", 0.4534, 0.1481, 0.9038], ["N", "2i", 0.3844, 0.373, 0.7983], ["N", "2i", 0.441, 0.7392, 0.405], ["H", "2i", 0.036, 0.6305, 0.2166], ["H", "2i", 0.0019, 0.2002, 0.4491], ["H", "2i", 0.0736, 0.8115, 0.752], ["H", "2i", 0.1117, 0.1708, 0.3537], ["H", "2i", 0.1184, 0.1939, 0.712], ["H", "2i", 0.1611, 0.6557, 0.9126], ["H", "2i", 0.1837, 0.5353, 0.5616], ["H", "2i", 0.2024, 0.526, 0.3483], ["H", "2i", 0.2565, 0.9414, 0.8484], ["H", "2i", 0.4291, 0.7695, 0.7389]], "relaxed_in": "r²SCAN+rVV10", "starting_structure": "a measured one from the Crystallography Open Database"}, "ground_state": {"method": "r²SCAN+rVV10", "program": "dft", "energy_above_hull_meV_per_atom": 186, "magnetic_order": "antiferromagnetic"}, "notes_on_the_results": {"notes": ["They are fitted to E = −Σ J e·e over pairs of unit vectors, so a positive J favours parallel spins. There are 7 couplings, out to 9.2 Å, which take in those of longer bonds. Of the couplings, 1 is too small to tell from none, and taken as none. The fit misses the energies by 0.00 meV per spin, where those energies span 0.83 meV per spin.", "All of one atom's couplings add up to: Fe +0.81 meV. In such a sum each counts as positive where it favours this order. In the model, parallel spins lie 0.83 meV per spin above this order, with the structure held.", "In the model this order is stable against every small turn, so no spiral, canting or other order lies lower.", "In one direction its order has next to no stiffness, since its layers or chains are hardly coupled or since couplings cancel, and a lone layer or chain of such spins never quite orders. So the Monte Carlo's figure is only an estimate: the temperature at which the order spreads across the finite sample that was simulated, or across one of its layers. Whether and where the real crystal orders would depend on its anisotropy and on quantum fluctuations, which are left out."]}, "run_times": {"this_property": ["r²SCAN+rVV10 single point, 18 runs (spin-polarised): from 20 s to 89 s (both of those: 150 atoms, 8 k-points) on 16 vCPUs, summing to 11 min.", "UppASD, classical Heisenberg Monte Carlo temperature scan with the model's ground state and spin waves (2 spins and 7 couplings per cell, supercells of some thousands of spins): 19 s on 16 vCPUs (AMD EPYC).", "Together these used 3.1 vCPU-hours."]}}